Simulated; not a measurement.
{"formula": "BaWO4", "space_group": "I4_1/a", "property": "the gap and the moments in a hybrid functional", "method": {"name": "a hybrid functional, starting from the crystal as relaxed in r²SCAN", "program": "dft", "settings": {"hybrid": "B3LYP"}, "run_in": "B3LYP", "as_run": ["The DFT code calculated the crystal as relaxed in r²SCAN, with no atom moved, in B3LYP, which has 20% exact exchange at every range, with parameters fitted to molecules."], "in_general": "Bands and any moments are made self-consistent in the hybrid from the ground state's magnetic order, with atoms held and without spin–orbit coupling. The less a crystal screens, the more exact exchange it needs. In our tests against 125 nonmagnetic solids' measured gaps, HSE06 was mostly nearer where PBE0 gave under 5 eV, which averaged 0.5 too wide. PBE0 was nearer above. Beyond 6.5 eV both fell short. The DFT code gives the levels and the moments, and our own scripts find the band edges among them."}, "notes": ["The DFT code calculated the crystal as relaxed in r²SCAN, with no atom moved, in B3LYP, which has 20% exact exchange at every range, with parameters fitted to molecules."], "structure": {"origin_choice": 2, "cell": {"a": 5.644, "c": 12.687}, "sites": [["Ba", "4a", 0, 0.25, 0.125], ["W", "4b", 0, 0.25, 0.625], ["O", "16f", 0.125, 0.0196, 0.7036]], "relaxed_in": "r²SCAN", "starting_structure": "a calculated one from the Materials Project"}, "values": {"band_gap_by_B3LYP_in_eV": 6.65}, "notes_on_the_results": {"notes": ["Band gap (B3LYP): 6.65 eV, indirect, from Γ to the zone-boundary point k = (0, 0, 1). The least direct gap is 6.68 eV, at Γ. r²SCAN's own gap is 5.25 eV, and its least direct gap is 5.29 eV. Here k is in the reciprocal axes of the conventional cell."]}, "run_times": {"this_calculation": ["B3LYP single point with band energies (12 atoms, 32 k-points, bands at 5 k-points): 44 s on 16 vCPUs (Intel Xeon)."]}}